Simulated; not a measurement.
{"material": "amorphous Si₈₈H₁₂ at 2.167 g/cm³", "family": "covalent amorphous films", "design": {"base": "Si", "second": "H", "second_percent": 12, "third": null, "third_percent": 0, "fourth": null, "fourth_percent": 0, "packing": 95}, "nominal_atomic_percent": {"H": 12.0, "Si": 88.0}, "method": "Learned potentials (NEPs) cooled 6 melts of about 109 atoms (starting temperature 2000 to 2300 K) at 19 to 320 K/ps, at the design's density. Of several coolings of each, the amorphous one of lowest energy was annealed by the learned potential PET-MAD. The amorphous ones were 5 from NEP89 and 1 from the NEP fitted to PBEsol. r²SCAN+rVV10 then relaxed each glass's atoms at 0 K. Springs hindered gas molecules from forming while it was hot, and where there is Si they also hinder any O from bonding to C or H. The density is an input. So fast a quench leaves far more dangling bonds than a real film has, and the composition may really crystallise or unmix. VASP then calculated the cells in r²SCAN+rVV10 at one k-point, without spin. A cell counts as relaxed if no force is over 0.15 eV/Å. A learned potential proposes how the ions follow a strain or a field, and directions in which it slides are pinned. That can leave one cell's modulus a fifth too high. The moduli are Voigt's averages, an upper bound. Neighbours are counted within 0.4 Å of the sum of their covalent radii but not across four-membered rings, and their means are over the atoms other than hydrogen. The mean bond length averages each kind of bond's median, and leaves out bonds to hydrogen. The formation energy is from the elements' crystals and molecules, whose runs had their own cutoff and k-meshes, with no correction. The electrons' responses are plain r²SCAN's. ε∞ and the Born charges are from our DFT code, by perturbation theory on a 6×6×6 mesh, and the ions' part of κ from its r²SCAN+rVV10 forces at one k-point, all with the cells as VASP had relaxed them. VASP's spectrum, of independent electrons on a 2×2×2 mesh, serves only to test each cell's gap and ε∞. No index is given.", "check_against_measurements": {"summary": "Against measurements on deposited films, at their measured densities, this method's mean error, and its root-mean-square error in a change, were: Young's modulus 15% high and 31% (9 cases, and 4 with no value); index 31% high and 76% (10 cases, and 7 with no value); dielectric constant κ 4% low and 23% (13 cases, and 1 with no value). Over amorphous materials of all sorts, they were 1% high and 2% for 50 bond lengths, and 1% high and 13% for 53 coordination numbers. The index did no better than predicting no change. No formation energy or thermal conductivity was compared. Those cases had ε∞, the Born charges and the forces from VASP, so κ with our DFT code's hasn't been compared with measurements.", "properties": {"Young's modulus": {"bar": "missed, with an error in a change of 31%, against a bar of 22% and 143% for predicting no change", "least_change_taken_as_resolved": "37%"}, "dielectric constant κ": {"bar": "missed, with an error in a change of 23%, against a bar of 15% and 40% for predicting no change", "least_change_taken_as_resolved": "27%"}, "mean bond length": {"bar": "missed, with an error in a change of 2.7% among films, against a bar of 2% and 22% for predicting no change", "least_change_taken_as_resolved": "4%"}, "mean coordination number": {"bar": "missed, with an error in a change of 13% (15% among films), against a bar of 10% and 69% for predicting no change", "least_change_taken_as_resolved": "17%"}}, "failed": {"refractive index": "an error in a change of 76%, against a bar of 3.5% and 18% for predicting no change"}}, "density_g_per_cm3": {"mean": 2.167, "standard_error": 0.0, "cells": 6}, "youngs_modulus_gpa": {"mean": 99.601, "standard_error": 2.257, "cells": 6}, "static_dielectric_constant": {"mean": 16.158, "standard_error": 0.701, "cells": 2}, "mean_coordination": {"mean": 3.988, "standard_error": 0.006, "cells": 6}, "mean_bond_length_angstrom": {"mean": 2.359, "standard_error": 0.004, "cells": 6}, "formation_energy_ev_per_atom": {"mean": 0.249, "standard_error": 0.006, "cells": 6}, "pressure_gpa": {"mean": -0.124, "standard_error": 0.429, "cells": 6}, "reuss_lower_bound_on_youngs_modulus_gpa": 97.68, "neighbours": null, "notes_on_the_results": {"why_null": "Values of neighbours that aren't known to be sound are left out.", "remarks": ["Cell 2 gave no response to a field. Its gap in r²SCAN is under 0.25 eV on the spectrum's mesh. Defect levels often inflate such a cell's ε∞, so it has no ε∞ or κ.", "Cell 3 gave no response to a field. Its gap in r²SCAN is under 0.25 eV on the spectrum's mesh. Defect levels often inflate such a cell's ε∞, so it has no ε∞ or κ.", "HSE06's highest filled and lowest empty levels at Γ, which may be a defect's, lie 0.92, 0.44, 0.74, 0.93 eV apart in the cells. It puts the six levels on each side of the gap 0.37 eV further apart, on average, than r²SCAN does."]}, "run_times": ["melt and quenches on learned NEPs in LAMMPS, and an anneal on PET-MAD-S 1.6, 6 runs (105 to 112 atoms): 2,306 to 4,956 s each on 4 vCPUs (AMD EPYC, Intel Xeon).", "r²SCAN response to a field in our DFT code, 2 runs (106 to 112 atoms): 146 to 147 s each on one H100.", "r²SCAN+rVV10 force constants in our DFT code, along moves proposed by the learned potential PET-MAD-S 1.6, 2 runs (106 to 112 atoms): 223 to 298 s each on 8 vCPUs (AMD EPYC)."]}